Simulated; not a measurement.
{"formula": "Ni2PtSe6", "space_group": "C2/m", "property": "Bader charges", "method": {"name": "r²SCAN+rVV10, with Bader's analysis of the density", "program": "our DFT code", "known_error": "In our tests on over 100 crystals, our DFT code's and VASP's mean charges of an element differed by 0.01 e in the median, and by about 0.3 e at most, in perchlorates, where our DFT code's match a calculation with all the electrons."}, "notes": ["Sites are numbered by element in the order of the structure's list, and are given only where an element's atoms differ by 0.05 e or more.", "A Bader charge is not an oxidation state: in a salt it's usually smaller, and in an alloy it also counts how the atoms share the space.", "Our own script averages the atoms' charges, and gives any maximum of the density on a bond between two like atoms of a non-metal or metalloid to those atoms.", "Electrons between the atoms, as in an electride, count as an atom's unless the density has a maximum there.", "The values leave out spin–orbit coupling."], "values": {"mean_charges_e": {"Ni": 0.49, "Pt": 0.15, "Se": -0.19}, "charges_of_unlike_sites_e": {"Se1": -0.24, "Se2": -0.19, "Se3": -0.13}, "mean_basin_volumes_Å3": {"Ni": 10.6, "Pt": 17.6, "Se": 22.0}}, "structure": {"cell": {"a": 11.901, "b": 3.619, "c": 7.982, "beta": 96.85}, "sites": [["Ni", "4i", 0.3296, 0, 0.6653], ["Pt", "2a", 0, 0, 0], ["Se", "4i", 0.1429, 0, 0.5212], ["Se", "4i", 0.1993, 0, 0.1444], ["Se", "4i", 0.477, 0, 0.2083]], "relaxed_in": "r²SCAN+rVV10", "starting_structure": "a calculated one from the Alexandria database"}, "ground_state": {"method": "r²SCAN+rVV10", "program": "our DFT code", "energy_above_hull_meV_per_atom": 15, "magnetic_order": "none"}, "run_times": {"this_property": ["Our DFT code, r²SCAN+rVV10 single point with Bader charges (9 atoms, 540 k-points): 19 s on 16 vCPUs (AMD EPYC)."]}}